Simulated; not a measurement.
{"formula": "Yb", "space_group": "Fm-3m", "property": "sound speeds, the Debye temperature, and rough estimates of the thermal conductivity", "method": {"name": "Christoffel's equation for sound, starting from the crystal as relaxed in MS2", "program": "VASP 6.6.1", "run_in": "MS2", "by_quantity": ["Debye temperature, longitudinal speed of sound, transverse speed of sound: MS2, from the elastic constants"], "in_general": "The elastic constants, from strained cells in the ground state's own method, give the speeds and the Debye temperature. Cahill's model gives the conductivity of a glass, and Slack's formula a rough one for the crystal, with no scattering calculated and the anharmonicity guessed from Poisson's ratio. In our test on 51 measured crystals, with r²SCAN's elastic constants, Slack's was typically off by a factor of 2.6, either way. The ground state's own program gives the stresses. Our own scripts fit the elastic constants to them, and apply the published formulas."}, "values": {"longitudinal_sound_speed_of_a_polycrystal_in_km/s": 2.06, "shear_sound_speed_of_a_polycrystal_in_km/s": 1.11, "Debye_mean_of_the_sound_speeds_in_km/s": 1.06, "highest_sound_speed_in_any_direction_in_km/s": 2.63, "lowest_sound_speed_in_any_direction_in_km/s": 0.45, "acoustic_impedance_of_a_polycrystal_in_MRayl": 18.3, "Debye_temperature_from_the_elastic_constants_in_K": 99, "least_lattice_thermal_conductivity_at_300_K_by_Cahill's_model_in_W/(m_K)": 0.23, "lattice_thermal_conductivity_at_300_K_by_Slack's_formula_in_W/(m_K)": null}, "structure": {"cell": {"a": 5.056}, "sites": [["Yb", "4a", 0, 0, 0]], "relaxed_in": "MS2", "starting_structure": "a measured one from the Crystallography Open Database"}, "notes_on_the_results": {"notes": ["Sound, from the elastic constants by VASP's MS2: in a polycrystal 2.06 km/s lengthwise and 1.11 in shear, from a bulk modulus of 23.1 GPa, a shear modulus of 11.1 GPa and a density of 8.89 g/cm³. Its acoustic impedance is 18.3 MRayl.", "The three waves' speeds in km/s are 1.80, 1.80 and 1.69 along a. Over all directions they range from 0.45 to 2.63.", "Debye temperature: 99 K, from a mean speed of 1.06 km/s, which is over the single crystal's directions and weights the slowest waves most.", "Cahill's model gives 0.23 W/(m K) at 300 K for the conductivity that its lattice would have as a glass, which is roughly the least that it could have.", "In MS2 it is a metal, whose electrons carry and scatter heat, so Slack's estimate is left out."]}, "run_times": {"this_calculation": ["The learned potential PET-OMat, finite-difference Hessian to precondition DFT's relaxation, 2 runs (1 atom): 1 to 2 s each on 4 vCPUs (AMD EPYC).", "VASP, MS2 relaxation in a fixed cell for the elastic constants, 2 runs (1 atom, 23×23×23 k-mesh, 1 step): 11 to 14 min each on 16 vCPUs (AMD EPYC).", "Together these used 6.6 vCPU-hours."]}}